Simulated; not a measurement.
{"formula": "BaMg2NiIn", "space_group": "P4/mmm", "property": "plasma frequency and Fermi velocity", "method": {"name": "r²SCAN", "program": "The DFT code and BoltzTraP2 26.3.1", "known_error": "In our tests on 28 metals, its plasma frequencies missed the measured ones by 13% in the median and were mostly too high, most of all in the magnets Fe and FeSn, at 1.7 and 2.6 times the measured."}, "notes": ["BoltzTraP2 interpolated the bands from 2548 irreducible k-points. The sums over the Fermi surface are at 300 K, without spin–orbit coupling. The plasma frequency is Drude's, unscreened. All electrons are taken to have one mean free path λ, which isn't calculated. Correlations that make electrons heavier are left out.", "These are the figures of the magnetic order that is given, and can change much with that order.", "The remaining notes are on the crystal's structure and ground state.", "r²SCAN can give a metal moments that are too large, or that the real one lacks, and can choose the wrong order."], "values": {"plasma_frequency_eV": 2.65, "rms_fermi_velocity_1e5_m_per_s": 4.52, "resistivity_times_mean_free_path_1e-16_ohm_m2": 35.1, "lowest_plasma_frequency_eV": 2.62, "highest_plasma_frequency_eV": 2.66, "resistivity_times_mean_free_path_along_best_axis_1e-16_ohm_m2": 33.0, "resistivity_times_mean_free_path_along_worst_axis_1e-16_ohm_m2": 36.2, "spin_polarisation_of_current_percent": 33}, "structure": {"cell": {"a": 5.061, "c": 4.996}, "sites": [["Ba", "1a", 0, 0, 0], ["Mg", "2e", 0, 0.5, 0.5], ["Ni", "1d", 0.5, 0.5, 0.5], ["In", "1c", 0.5, 0.5, 0]], "relaxed_in": "r²SCAN", "starting_structure": "a calculated one from the Alexandria database"}, "ground_state": {"method": "r²SCAN", "program": "dft", "energy_above_hull_meV_per_atom": 101, "magnetic_order": "ferromagnetic"}, "notes_on_the_results": {"notes": ["The plasma frequency is 2.66 eV in the ab plane and 2.62 along c, with a root mean square of 2.65.", "The resistivity times λ is 36.2 × 10⁻¹⁶ Ω m² in the ab plane and 33.0 along c, with a harmonic mean of 35.1.", "The mean plasma frequency is 2.16 eV for the majority spin and 1.53 eV for the minority spin, which add in squares. In these sums the two spins have 0.20 and 0.14 states per eV and atom, with root-mean-square velocities of 4.77 and 4.12 × 10⁵ m/s. With one relaxation time, the current's spin polarisation is 33%, in favour of the majority spin."]}, "run_times": {"this_property": ["r²SCAN single point with band energies (5 atoms, 686 k-points, bands at 70 k-points, spin-polarised): 35 s on 4 vCPUs (Intel Xeon).", "r²SCAN single point with band energies, 9 runs (5 atoms, 686 k-points, spin-polarised): from 14 s (bands at 385 k-points) to 45 s (bands at 320 k-points) on 16 vCPUs, summing to 4.0 min.", "BoltzTraP2, band interpolation and Boltzmann transport, 5 runs (5 atoms, 9 bands): from 5 s (150 irreducible k-points) to 48 s (2,548 irreducible k-points) on 4 vCPUs (AMD EPYC), summing to 77 s.", "Together these used 72 vCPU-minutes."]}}